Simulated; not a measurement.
{"formula": "KTiO(AsO4)", "space_group": "Pna2_1", "property": "the electronic and static permittivities, Born charges and optical vibrations at Γ", "method": {"name": "the dielectric response, starting from the crystal as relaxed in r²SCAN+rVV10", "program": "our DFT code", "run_in": "r²SCAN+rVV10", "as_run": ["Our DFT code calculated the response to a field by perturbation theory in r²SCAN, and the vibrations at Γ from displacements in r²SCAN+rVV10, for the relaxed crystal."], "by_quantity": ["birefringence: r²SCAN, of the electrons alone, at long wavelengths; in size", "electronic permittivity: r²SCAN", "refractive index: r²SCAN, of the electrons alone, at long wavelengths"], "in_general": "Perturbation theory gives the electronic permittivity and, except in most magnets, the Born charges. Where it can't take the ground state's functional, another stands in. Harmonic vibrations give the ions' part. Against measurements, r²SCAN's electronic permittivity was typically 5% off (HSE06's 2%), at worst 31% high or 66% low, and the top frequency 3%. Across 120 crystals, r²SCAN's static permittivity was typically 4% off below 20, and 21% above. Our DFT code gives the electrons' response and force constants. A repeat uses VASP. Our own scripts take slopes where runs give only forces or Berry phases, impose symmetry and sum rules, find the modes, and apply Gonze and Lee's formulas."}, "notes": ["Our DFT code calculated the response to a field by perturbation theory in r²SCAN, and the vibrations at Γ from displacements in r²SCAN+rVV10, for the relaxed crystal."], "structure": {"cell": {"a": 13.076, "b": 6.555, "c": 10.734}, "sites": [["K", "4a", 0.1096, 0.1979, 0], ["K", "4a", 0.1237, 0.7781, 0.2548], ["Ti", "4a", 0.1264, 0.5068, 0.5594], ["Ti", "4a", 0.2454, 0.7662, 0.8116], ["As", "4a", 0.0022, 0.3303, 0.3043], ["As", "4a", 0.1808, 0.0093, 0.5531], ["O", "4a", 0.0046, 0.5374, 0.6695], ["O", "4a", 0.0114, 0.5003, 0.4193], ["O", "4a", 0.0985, 0.8288, 0.8262], ["O", "4a", 0.1067, 0.1802, 0.2873], ["O", "4a", 0.1044, 0.2089, 0.583], ["O", "4a", 0.1067, 0.8083, 0.5171], ["O", "4a", 0.2171, 0.562, 0.6769], ["O", "4a", 0.2192, 0.4574, 0.4265], ["O", "4a", 0.2375, 0.5406, 0.9317], ["O", "4a", 0.2407, 0.4687, 0.1755]], "relaxed_in": "r²SCAN+rVV10", "starting_structure": "a measured one from the Crystallography Open Database"}, "values": {"electronic_permittivity": "3.53 (in r²SCAN)", "static_permittivity": 19.0, "refractive_index": "1.879 (in r²SCAN)", "birefringence": "0.12 (in r²SCAN)", "lowest_optical_vibration_at_Γ_in_cm⁻¹": 40, "highest_vibration_at_Γ_without_the_longitudinal_shift_in_cm⁻¹": 943, "highest_vibration_at_Γ_with_the_longitudinal_shift_in_cm⁻¹": 944}, "notes_on_the_results": {"notes": ["Electronic permittivity ε∞, with the ions held: 3.36 along a, 3.41 along b and 3.82 along c, with a mean of 3.53. Well below the gap and above the vibrations, the mean gives a refractive index of 1.879, and the birefringence is 0.120.", "Born charges in e, as means over directions, with their range over an element's sites: K +1.22 to +1.24, Ti +5.62 to +5.93, As +3.86 to +3.91, O −2.77 to −1.97.", "Static permittivity, with the ions free and the cell held: 13.0 along a, 15.1 along b and 28.8 along c, with a mean of 19.0. Of the 15.4 that the ions add to the mean, 1.54 comes from the vibration at 171 cm⁻¹ (kinetic energy 48% O, 33% Ti and 13% As). The lowest vibration that adds 0.1 or more is at 40 cm⁻¹ (51% O, 22% As and 21% Ti), and adds 0.30. The polar vibrations' mean frequency, weighted by what each adds and taken over inverse squares, is 142 cm⁻¹.", "Optical vibrations at Γ, without the longitudinal shift, run from 40 to 943 cm⁻¹, and number 189. The lowest one's kinetic energy is 51% O, 22% As and 21% Ti, and the highest one's 86% O and 12% As. With the field that a long polar wave brings, the highest frequency in any direction is 944 cm⁻¹."]}, "run_times": {"this_calculation": ["Our DFT code, r²SCAN+rVV10 finite-difference Γ-point phonons with their ground state (64 atoms, 12 k-points): 28 min on 16 vCPUs (Intel Xeon).", "Our DFT code, r²SCAN DFPT permittivity and Born charges with their ground state (64 atoms, 12 k-points, further k-points of its own for the field's response): 2.4 min on 16 vCPUs (Intel Xeon).", "Together these used 8.2 vCPU-hours."]}}